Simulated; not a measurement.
{"formula": "Mg3Rh3Zn", "space_group": "Cmmm", "property": "plasma frequency and Fermi velocity", "method": {"name": "r²SCAN", "program": "The DFT code and BoltzTraP2 26.3.1", "known_error": "In our tests on 28 metals, its plasma frequencies missed the measured ones by 13% in the median and were mostly too high, most of all in the magnets Fe and FeSn, at 1.7 and 2.6 times the measured."}, "notes": ["BoltzTraP2 interpolated the bands from 1064 irreducible k-points. The sums over the Fermi surface are at 300 K, without spin–orbit coupling. The plasma frequency is Drude's, unscreened. All electrons are taken to have one mean free path λ, which isn't calculated. Correlations that make electrons heavier are left out."], "values": {"plasma_frequency_eV": 4.84, "rms_fermi_velocity_1e5_m_per_s": 6.15, "resistivity_times_mean_free_path_1e-16_ohm_m2": 13.5, "lowest_plasma_frequency_eV": 4.65, "highest_plasma_frequency_eV": 5.13, "resistivity_times_mean_free_path_along_best_axis_1e-16_ohm_m2": 12.0, "resistivity_times_mean_free_path_along_worst_axis_1e-16_ohm_m2": 14.4}, "structure": {"cell": {"a": 8.479, "b": 8.814, "c": 6.058}, "sites": [["Mg", "4g", 0.2476, 0, 0], ["Mg", "4h", 0.2712, 0, 0.5], ["Mg", "4i", 0, 0.2438, 0], ["Rh", "4k", 0, 0, 0.2627], ["Rh", "8m", 0.25, 0.25, 0.2586], ["Zn", "4j", 0, 0.2405, 0.5]], "relaxed_in": "r²SCAN", "starting_structure": "a calculated one from the Alexandria database"}, "ground_state": {"method": "r²SCAN", "program": "dft", "energy_above_hull_meV_per_atom": 45, "magnetic_order": "none"}, "notes_on_the_results": {"notes": ["The plasma frequency is 5.13 eV along c, 4.73 along a and 4.65 along b, with a root mean square of 4.84. On their own k-mesh, these sums have 0.38 states per eV and atom at the Fermi level.", "The resistivity times λ is 12.0 × 10⁻¹⁶ Ω m² along c, 14.3 along a and 14.4 along b, with a harmonic mean of 13.5."]}, "run_times": {"this_property": ["r²SCAN single point with band energies, 7 runs (14 atoms, 200 k-points): from 10 s (bands at 63 k-points) to 38 s (bands at 1,064 k-points) on 16 vCPUs, summing to 2.1 min.", "BoltzTraP2, band interpolation and Boltzmann transport, 4 runs (14 atoms, 8 bands): from 7 s (164 irreducible k-points) to 11 s (1,064 irreducible k-points) on 4 vCPUs (Intel Xeon), summing to 35 s.", "Together these used 36 vCPU-minutes."]}}